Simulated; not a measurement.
{"formula": "Ru3Ir", "space_group": "Pmmn", "property": "relaxed structure and formation energy", "method": {"name": "r²SCAN", "program": "dft", "known_error": "On alloys and other crystals with few anions or none in our tests, it missed measured formation enthalpies by 0.05 eV per atom and volumes by 1.5% on average. Its competing phases and elements may have used any of our builds. Put on one zero, their energies agreed within 0.13 meV per atom in nine of ten, but about one magnetic run in fifty ended in another state."}, "notes": ["A learned potential took the relaxation's first steps, and DFT finished it. No distortion of lower symmetry was looked for, except any that an order of spins or orbitals brings, so the crystal may be unstable against one.", "The values with spin–orbit coupling rest on a further run, with no atom moved. All the others leave it out.", "The hull is built from a list of measured and predicted phases of these elements, in the same method. Most of those were relaxed by a learned potential and then loosely by DFT, which in a few left the potential's cell as it was.", "In our tests the cohesive energies of 22 transition metals missed by 0.4 eV per atom on average, and a compound carries its elements' errors in proportion.", "The states at the Fermi level are averaged over about 0.1 eV.", "A label such as Ru1 counts that element's sites, in the structure's order.", "The formation energy is relative to hcp Ru and fcc Ir."], "structure": {"origin_choice": 2, "cell": {"a": 4.284, "b": 5.425, "c": 4.7}, "sites": [["Ru", "2a", 0.25, 0.25, 0.1683], ["Ru", "4e", 0.25, 0.5007, 0.6658], ["Ir", "2b", 0.25, 0.75, 0.1667]], "relaxed_in": "r²SCAN", "before_relaxation": {"source": "a calculated one from the Alexandria database", "space_group": "Pmmn", "origin_choice": 2, "cell": {"a": 4.331, "b": 5.469, "c": 4.734}, "sites": [["Ru", "2a", 0.25, 0.25, 0.1674], ["Ru", "4e", 0.25, 0.5005, 0.666], ["Ir", "2b", 0.25, 0.75, 0.1663]]}}, "values": {"formation_energy_eV_per_atom": -0.055, "energy_above_hull_meV_per_atom": 0, "cohesive_energy_eV_per_atom": 6.56, "band_gap_eV": 0.0, "states_at_fermi_level_per_eV_per_atom": 0.76, "unenhanced_sommerfeld_coefficient_mJ_per_K2_per_mol_of_atoms": 1.79, "density_g_per_cm3": 15.06, "volume_Å3_per_atom": 13.66, "magnetic_order": "none", "formation_energy_with_spin_orbit_eV_per_atom": -0.059, "band_gap_with_spin_orbit_eV": 0.0, "states_at_fermi_level_with_spin_orbit_per_eV_per_atom": 0.78, "dimensions_of_bonding": 3, "is_polar": false, "nearest_neighbours_Å": {"Ru–Ru": 2.65, "Ru–Ir": 2.66}, "neighbours": {"Ru1": "8 Ru (4 at 2.65, 2 at 2.71 and 2 at 2.73 Å) and 4 Ir (2 at 2.66 and 2 at 2.71 Å) [anticuboctahedron]", "Ru2": "8 Ru at 2.65 to 2.73 Å and 4 Ir (2 at 2.66 and 2 at 2.71 Å) [anticuboctahedron]", "Ir": "12 Ru (6 at 2.66 and 6 at 2.71 Å) [anticuboctahedron]"}, "shortest_distances_of_other_pairs_Å": {"Ir–Ir": 3.79}, "lowest_mixture_of_other_formulas": [{"formula": "Ru5Ir", "space_group": "P-62m", "share_of_atoms": 0.5, "formation_energy_eV_per_atom": -0.039, "structure_is_from": "Alexandria"}, {"formula": "Ru2Ir", "space_group": "Cmcm", "share_of_atoms": 0.5, "formation_energy_eV_per_atom": -0.057, "structure_is_from": "Alexandria"}], "energy_above_that_mixture_meV_per_atom": -7}, "notes_on_the_results": {"notes": ["Another structure of this formula, one from the Materials Project in space group P6_3/mmc, lies 3 meV per atom below the crystal, which counts as a tie, and has nearly the same volume.", "No lower state came from starting with parallel spins."]}, "run_times": {"relaxation_and_ground_state": ["The learned potential PET-MAD, first guess at the structure, which DFT may not use (8 atoms): 14 s on 4 vCPUs (AMD EPYC).", "r²SCAN single point, 5 runs (8 atoms): from 7 s (300 k-points, light settings) to 19 s (784 k-points) on 4 vCPUs (AMD EPYC), summing to 69 s.", "r²SCAN relaxation, 2 runs (8 atoms): 9 s (360 k-points, 6 steps) and 11 s (784 k-points, 4 steps) on 16 vCPUs.", "r²SCAN single point with band energies (8 atoms, 420 k-points, bands at 342 k-points): 10 s on 16 vCPUs (AMD EPYC).", "r²SCAN single point with density of states (8 atoms, 216 k-points, 1,728-point k-mesh for the density of states): 9 s on 16 vCPUs (AMD EPYC).", "r²SCAN+SOC single point with density of states (8 atoms, 216 k-points, 1,728-point k-mesh for the density of states): 26 s on 16 vCPUs (AMD EPYC).", "Together these used 23 vCPU-minutes."]}}